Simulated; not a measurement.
{"formula": "Y2Zn5In", "space_group": "Cmcm", "property": "orbital make-up of the electronic states", "method": {"name": "r²SCAN, with Löwdin's projections of the states", "program": "our DFT code", "known_error": "In our tests on 61 crystals, our DFT code and VASP agreed within 0.05 eV on a centre and 1 point on a share nine times in ten, but another choice of orbitals often changes a share by 10 to 60% of itself, and typically moves a centre by 0.1 eV, or by 0.3 for an early metal's d and 0.7 for a metal's p."}, "notes": ["Our DFT code projects the states on free atoms' orbitals, made orthogonal by Löwdin's method, and our own script averages over energy, so counts and shares are approximate.", "A shell's centre is the mean energy of the middle 80% of its filled states, over all its element's atoms, and its marks are the means around their 10% and 90% points. Its count includes its share of the bonds, so a formally empty shell has one too.", "In our tests against measurement (in arXiv:1505.05245 and arXiv:2007.11150), r²SCAN put the d states of Zn and Cd 1.6 to 3.2 eV too high.", "Energies are from the Fermi level, and states are counted down to −17 eV. A shell may have gaps between its marks, so its centre is a mean and needn't be a level. Weight in a distant band can pull a mark far out, and the centre too.", "Densities of states are of both spins, and are converged to about 5%, except beside narrow peaks and in dips. Those at the Fermi level are averaged over about 0.1 eV, so beside a steep edge they take in its tail.", "The rest of the states lies in shells that aren't named, such as most elements' outer s, or in no orbital, as between the atoms. Most metals' empty p shells aren't projected on, so their neighbours' counts and shares take in part of that weight.", "The d shell of Y is wide enough to take in part of the neighbours' states, so its weight in the filled states and at the Fermi level can be too high.", "These states are calculated without spin–orbit coupling, which would split In 5p."], "structure": {"cell": {"a": 4.313, "b": 16.079, "c": 9}, "sites": [["Y", "4a", 0, 0, 0], ["Y", "4c", 0, 0.202, 0.25], ["Zn", "4c", 0, 0.3911, 0.25], ["Zn", "8f", 0, 0.1876, 0.6092], ["Zn", "8f", 0, 0.3463, 0.5162], ["In", "4c", 0, 0.5532, 0.25]], "relaxed_in": "r²SCAN", "starting_structure": "a calculated one from the Alexandria database"}, "values": {"filled_shells": {"Y 4d": {"electrons_per_atom": 2.5, "centre_eV": -1.91, "lower_mark_eV": -6.1, "upper_mark_eV": -0.2}, "Zn 3d": {"electrons_per_atom": 10.0, "centre_eV": -7.37, "lower_mark_eV": -7.9, "upper_mark_eV": -6.9}, "In 5s": {"electrons_per_atom": 1.3, "centre_eV": -5.91, "lower_mark_eV": -7.9, "upper_mark_eV": -2.6}, "In 5p": {"electrons_per_atom": 3.1, "centre_eV": -2.03, "lower_mark_eV": -5.4, "upper_mark_eV": -0.4}}, "states_at_the_fermi_level_per_eV_per_atom": 0.49, "mean_states_per_eV_per_atom_in_ranges_from_the_fermi_level": {"−1.5 to 0 eV": 0.55, "−0.3 to 0 eV": 0.58, "0 to 0.3 eV": 0.45, "0 to 1.5 eV": 0.33}, "shares_at_the_fermi_level_percent": {"Y 4d": 52, "In 5p": 15, "Zn 3d": 1, "the rest": 31}, "states_at_the_fermi_level_per_eV_per_atom_of_its_element": {"Y 4d": 1.01, "Zn 3d": 0.01, "In 5s": 0.016, "In 5p": 0.58}}, "ground_state": {"method": "r²SCAN", "program": "our DFT code", "energy_above_hull_meV_per_atom": 23, "magnetic_order": "none"}, "notes_on_the_results": {"notes": ["Within 1.5 eV of the Fermi level the density of states, per eV and atom and averaged over about 0.1 eV, is highest (0.65) at −0.30 eV. It stays above half of that from −1.83 to +0.42 eV, which reaches beyond those 1.5 eV. Within 1.5 eV of the Fermi level it is lowest (0.20) at +0.95 eV."]}, "run_times": {"this_property": ["Our DFT code, r²SCAN single point with density of states (16 atoms, 324 k-points, 2,048-point k-mesh for the density of states): 89 s on 16 vCPUs (AMD EPYC)."]}}